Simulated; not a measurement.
{"formula": "SrGaF6", "space_group": "R-3m", "property": "plasma frequency and Fermi velocity", "method": {"name": "r²SCAN", "program": "The DFT code and BoltzTraP2 26.3.1", "known_error": "In our tests on 28 metals, its plasma frequencies missed the measured ones by 13% in the median and were mostly too high, most of all in the magnets Fe and FeSn, at 1.7 and 2.6 times the measured."}, "notes": ["BoltzTraP2 interpolated the bands from 1782 irreducible k-points. The sums over the Fermi surface are at 300 K, without spin–orbit coupling. The plasma frequency is Drude's, unscreened. All electrons are taken to have one mean free path λ, which isn't calculated. Correlations that make electrons heavier are left out.", "These are the figures of the magnetic order that is given, and can change much with that order.", "The remaining notes are on the crystal's structure and ground state.", "r²SCAN can give a metal moments that are too large, or that the real one lacks, and can choose the wrong order."], "caution": "The crystal's structure or ground state is in some doubt; see the notes after the results.", "values": {"plasma_frequency_eV": 1.13, "rms_fermi_velocity_1e5_m_per_s": 1.02, "resistivity_times_mean_free_path_1e-16_ohm_m2": 45.3, "lowest_plasma_frequency_eV": 0.32, "highest_plasma_frequency_eV": 1.37, "resistivity_times_mean_free_path_along_best_axis_1e-16_ohm_m2": 31.4, "resistivity_times_mean_free_path_along_worst_axis_1e-16_ohm_m2": 392, "spin_polarisation_of_current_percent": -100}, "structure": {"cell": {"a": 7.032, "c": 7.082}, "sites": [["Sr", "3a", 0, 0, 0], ["Ga", "3b", 0, 0, 0.5], ["F", "18h", 0.1216, 0.8784, 0.6639]], "relaxed_in": "r²SCAN", "starting_structure": "a calculated one from the Alexandria database"}, "ground_state": {"method": "r²SCAN", "program": "dft", "energy_above_hull_meV_per_atom": 108, "magnetic_order": "ferromagnetic", "kind_of_order_is_decided_in_this_method": false}, "notes_on_the_results": {"notes": ["The plasma frequency is 1.37 eV in the ab plane and 0.32 along c, with a root mean square of 1.13.", "The resistivity times λ is 31.4 × 10⁻¹⁶ Ω m² in the ab plane and 392 along c, with a harmonic mean of 45.3.", "The mean plasma frequency is 0.00 eV for the majority spin and 1.13 eV for the minority spin, which add in squares. In these sums the two spins have 0.00 and 0.59 states per eV and atom. With one relaxation time, the current's spin polarisation is 100%, in favour of the minority spin.", "The remaining notes are on the crystal's structure and ground state.", "The magnetic order is undecided, since the lowest states are too close to rank with confidence.", "The crystal's carriers and moments are those of holes in its anions' p bands. A functional without exact exchange spreads such holes too far, and so can a hybrid on the same symmetric structure. A real crystal would probably trap them, on single anions or in bonds between two, and not be a magnetic metal."]}, "run_times": {"this_property": ["r²SCAN single point with band energies, 8 runs (8 atoms, 1,024 k-points, spin-polarised): from 7 s (bands at 116 k-points) to 29 s (bands at 248 k-points) on 16 vCPUs, summing to 2.2 min.", "BoltzTraP2, band interpolation and Boltzmann transport, 4 runs (8 atoms, 6 bands): from 4 s (116 irreducible k-points) to 20 s (1,782 irreducible k-points) on 4 vCPUs (AMD EPYC), summing to 35 s.", "Together these used 38 vCPU-minutes."]}}